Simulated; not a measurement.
{"formula": "BiInTe", "space_group": "Pnma", "property": "lattice thermal conductivity", "of": {"temperature_K": 600}, "method": {"name": "the phonons' Boltzmann equation with three-phonon, four-phonon and isotope scattering, and wave-like tunnelling between branches, on forces from r²SCAN+rVV10", "program": "The DFT code, phono3py 4.13 and FourPhonon 1.3, with our own scripts for the force constants", "known_error": "In our test of r²SCAN near 300 K on 44 crystals that are bonded in three dimensions, it lay typically 13% above single crystals' measured values and 50% above polycrystals', and one in ten was off by a factor of 2."}, "notes": ["The crystal is taken as perfectly ordered, and any mixing of its elements on one kind of site, as in a solid solution, would usually lower the conductivity, and greatly if their masses differ widely.", "The conductivity is a mean over directions, for the perfect lattice as it is at 0 K, whether or not that survives to this temperature.", "The force constants were fitted to the forces in 118 randomly displaced supercells, with Born charges found by perturbation theory with r²SCAN.", "The strongest bonds set the cubic forces' share, which says little of a loosely held atom.", "The carriers' medians are weighted by the heat that each mode carries, and that of the free path needn't be the product of the other two. These medians follow whichever modes still carry the heat, so more scattering can raise them.", "The carriers' speed along a direction is only its part that way, and the figures that name no direction are of the mean.", "Branches are counted from the lowest at each wavevector.", "The phonons' mesh has 585 wavevectors, and a listed mode's share of the heat is that of all its equivalent wavevectors together. The modes nearest Γ also stand for the longer waves that the mesh misses, so their shares, and those of the lowest frequencies, depend on the mesh. The four-phonon rates are sampled at random, so the lifetime and share of a mode that is scattered mostly that way can be far off.", "Tunnelling between branches is in the conductivity, and is left out of the shares of the heat and of the medians.", "The grains' walls are taken to scatter every phonon. The values by axis within one grain have the bulk crystal's tunnelling.", "Wavevectors q are in the reciprocal axes of the conventional cell.", "The vibrations are calculated without spin–orbit coupling, which can shift them with such heavy atoms.", "The remaining notes are on the crystal's structure and ground state.", "The ground state's two gaps alone don't show whether spin–orbit coupling has inverted the bands.", "Without spin–orbit coupling, the gap in r²SCAN+rVV10 of a compound of Pb, Bi or Po can be far wider than the real one, as it is in PbTe and Bi₂Te₃.", "With spin–orbit coupling a gap in r²SCAN+rVV10 is usually too narrow, unless the bands are inverted, so it needn't be nearer the real one than the gap without."], "structure": {"cell": {"a": 17.417, "b": 4.414, "c": 5.393}, "sites": [["Bi", "4c", 0.0322, 0.25, 0.1655], ["In", "4c", 0.1699, 0.25, 0.8651], ["Te", "4c", 0.3261, 0.25, 0.0216]], "relaxed_in": "r²SCAN+rVV10", "starting_structure": "a calculated one from the Open Quantum Materials Database"}, "values": {"conductivity_W_per_m_K": 1.1, "conductivity_by_axis_W_per_m_K": {"a": 0.92, "b": 1.9, "c": 0.55}, "isotopically_pure_conductivity_W_per_m_K": 1.1, "conductivity_in_100_nm_grains_W_per_m_K": 0.83, "conductivity_by_axis_within_one_100_nm_grain_W_per_m_K": {"a": 0.68, "b": 1.4, "c": 0.42}, "frequency_below_which_heat_is_carried_in_100_nm_grains_cm-1": {"50%": 28, "90%": 52}, "percent_of_heat_by_the_lowest_three_branches_in_100_nm_grains": 52, "lattice_thermal_diffusivity_mm2_per_s": 0.94, "isochoric_heat_capacity_MJ_per_m3_K": 1.19, "heat_carriers": {"median_free_path_nm": 24, "median_speed_km_per_s": 1.2, "median_lifetime_ps": 18, "percent_of_heat_capacity_that_carries_half_the_heat": 1.4}, "heat_carriers_along_the_best_direction": {"median_speed_km_per_s": 0.97, "median_lifetime_ps": 17, "percent_of_heat_capacity_that_carries_half_the_heat": 1.2}, "heat_carriers_along_the_worst_direction": {"median_speed_km_per_s": 0.78, "median_lifetime_ps": 21, "percent_of_heat_capacity_that_carries_half_the_heat": 0.49}, "frequency_below_which_heat_is_carried_cm-1": {"50%": 23, "90%": 48}, "percent_of_heat_by_frequency_cm-1": {"0 to 10": 9, "10 to 20": 32, "20 to 30": 23, "30 to 40": 17, "40 to 50": 9, "50 to 60": 4, "over 60": 5}, "percent_of_heat_by_branch": {"1": 25, "2": 19, "3": 17, "4": 6, "5": 10, "6": 4, "7 to 36": 19}, "modes_that_carry_the_most_heat": [{"branch": 3, "at": "q = (0, 1/15, 0)", "equivalent_wavevectors": 2, "frequency_cm-1": 14, "speed_km_per_s": 2.7, "lifetime_ps": 120, "percent_of_heat": 5.1}, {"branch": 3, "at": "q = (0, 1/15, 1/13)", "equivalent_wavevectors": 4, "frequency_cm-1": 19, "speed_km_per_s": 2.6, "lifetime_ps": 40, "percent_of_heat": 2.6}, {"branch": 1, "at": "q = (1/3, 1/15, 1/13)", "equivalent_wavevectors": 8, "frequency_cm-1": 12, "speed_km_per_s": 1.6, "lifetime_ps": 46, "percent_of_heat": 2.2}, {"branch": 1, "at": "q = (0, 1/15, 1/13)", "equivalent_wavevectors": 4, "frequency_cm-1": 7, "speed_km_per_s": 1.3, "lifetime_ps": 120, "percent_of_heat": 2.0}, {"branch": 5, "at": "q = (1/3, 1/15, 1/13)", "equivalent_wavevectors": 8, "frequency_cm-1": 24, "speed_km_per_s": 2.2, "lifetime_ps": 18, "percent_of_heat": 1.8}, {"branch": 1, "at": "q = (0, 1/15, 0)", "equivalent_wavevectors": 2, "frequency_cm-1": 8, "speed_km_per_s": 1.6, "lifetime_ps": 130, "percent_of_heat": 1.8}, {"branch": 1, "at": "q = (1/3, 0, 1/13)", "equivalent_wavevectors": 4, "frequency_cm-1": 9, "speed_km_per_s": 1.5, "lifetime_ps": 63, "percent_of_heat": 1.6}, {"branch": 1, "at": "q = (1/3, 1/15, 0)", "equivalent_wavevectors": 4, "frequency_cm-1": 13, "speed_km_per_s": 1.5, "lifetime_ps": 61, "percent_of_heat": 1.6}], "heat_capacity_weighted_anharmonic_linewidth_percent_of_frequency": 2.7, "that_linewidth_without_four_phonon_scattering_percent": 1.5, "cubic_forces_at_classical_thermal_displacements_percent_of_harmonic": 28, "four_phonon_percent_of_heat_carrying_phonons_scattering": 18, "tunnelling_percent_of_conductivity": 5}, "ground_state": {"method": "r²SCAN+rVV10", "program": "dft", "energy_above_hull_meV_per_atom": 0, "magnetic_order": "none"}, "notes_on_the_results": {"notes": ["The conductivity would be 26% higher without four-phonon scattering, and 3% lower in the relaxation-time approximation.", "Our own correction for the longest sound waves, which phono3py's mesh samples poorly, gives 11% of the conductivity.", "Tunnelling isn't calculated again for the mean values without four-phonon scattering, with one isotope of each element and in grains, but is held at 0.06 W/(m K).", "By the fitted force constants, the lowest optical mode at Γ is 25 cm⁻¹, moving the atoms mostly along b, with 90% of its kinetic energy on Bi; and the lowest mode of the waves that double the cell, at q = (1/2, 0, 0), is 15 cm⁻¹, moving the atoms mostly along c, with 44% of its kinetic energy on Bi, 29% on Te and 27% on In. Under 40 cm⁻¹ the fit can be off by tens of cm⁻¹, and can hide a weak instability.", "A separate calculation of its harmonic spectrum, by frozen waves, found no imaginary mode at its own wavevectors."]}, "run_times": {"this_property": ["Drawing of randomly displaced supercells: 2 s on 4 vCPUs (AMD EPYC).", "r²SCAN+rVV10 single point, 106 runs: from 18 s (36 atoms, 6 k-points) to 4.3 min (60 atoms, 4 k-points) on 4 vCPUs, summing to 90 min.", "r²SCAN+rVV10 single point, 16 runs: from 7 s (36 atoms, 6 k-points) to 26 s (48 atoms, 4 k-points) on 16 vCPUs, summing to 3.7 min.", "r²SCAN DFPT permittivity and Born charges with their ground state (12 atoms, 112 k-points, further k-points of its own for the field's response): 1.8 min on 16 vCPUs (AMD EPYC).", "phono3py and FourPhonon, phonon Boltzmann transport with three-phonon scattering and randomly sampled four-phonon processes, after a fit of force constants to given forces (12 atoms, 585 three-phonon q-points): 3.2 min on 16 vCPUs (AMD EPYC).", "Together these used 8.3 vCPU-hours."]}}